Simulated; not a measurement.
{"formula": "ZrFeIrAl", "space_group": "F-43m", "property": "refractive index and optical absorption", "method": {"name": "r²SCAN by independent particles, moved to HSE06's gap, without excitons, local fields, phonons or spin–orbit coupling", "program": "dft"}, "notes": ["The onsets share the error of HSE06's gap. In our tests on eight compounds of Cr, Fe, Co or Ni without moments, HSE06's gap was always wider than the measured one, by 0.5 to 2.3 eV, about as much as it lay above plain r²SCAN's.", "The remaining notes are on the crystal's structure and ground state.", "r²SCAN puts the magnetic metals Cr, Fe and Co too low in energy beside many of their compounds, so one that has been made can seem unstable, most of all where that element is among its competing phases.", "In an intermetallic compound, boride, carbide or silicide of a transition metal, the gap in r²SCAN can be too wide as well as too narrow."], "caution": "Some of these results are doubtful; see the notes after them.", "structure": {"cell": {"a": 6.183}, "sites": [["Zr", "4a", 0, 0, 0], ["Fe", "4c", 0.25, 0.25, 0.25], ["Ir", "4d", 0.75, 0.75, 0.75], ["Al", "4b", 0.5, 0.5, 0.5]], "relaxed_in": "r²SCAN", "starting_structure": "a calculated one from the Open Quantum Materials Database"}, "values": {"refractive_index_at_long_wavelengths": 4.57, "electronic_permittivity": 20.8, "refractive_index_at_589_nm": 5.88, "abbe_number": null, "onset_of_direct_absorption_at_1_per_μm_eV": 1.65, "onset_above_band_gap_eV": 0.03, "onset_of_direct_absorption_at_10_per_μm_eV": 1.71, "direct_absorption_at_589_nm_per_μm": 30, "efficiency_of_an_ideal_solar_cell_0.5_μm_thick_by_direct_absorption_percent": 29.3}, "ground_state": {"method": "r²SCAN", "program": "dft", "energy_above_hull_meV_per_atom": 122, "magnetic_order": "none"}, "notes_on_the_results": {"notes": ["The shift to HSE06's gap, of 1.04 eV, is probably set by d or f levels. It would then be false for the other transitions, and this spectrum far from the real one.", "Every transition is moved up by 1.04 eV, which makes the least direct gap 1.65 eV, as in HSE06. The band gap in HSE06 is 1.62 eV, and without phonons nothing is absorbed between the two.", "The transition across r²SCAN's least direct gap, at Γ, is allowed: its Kane energy 2|p|²/m is 1.67 eV, as a mean over polarisations. Several states lie at each end, and the Kane energy is summed over those at one end.", "Up to 9 eV, the mean ε₂, smoothed, has peaks of 29 at 2.6 eV and 21 at 4.8 eV.", "Light of 589 nm lies above the direct gap, so the index there is the real part of a complex one, which we haven't tested and which can change fast with the wavelength. The index doesn't rise from 656 nm to 486, where it is 5.86 and 5.54, so it has no Abbe number.", "Sunlight (AM1.5G) offers 24.9 mA/cm² above the band gap of 1.62 eV, of which a film 500 nm thick on a mirror, with no reflection at its front, absorbs 24.1. With only the radiative loss of a perfect absorber with that gap, a film's efficiency would be 29.3%. That is as uncertain as the absorption near the edge.", "The shift exceeds the gap that it corrects, so the strength of the absorption near the edge is uncertain.", "Spin–orbit coupling, which is left out, narrows the least direct gap by 0.09 eV, and may move the onsets by as much."], "on_the_method": {"known_error": "In our test on pyrite, in which so large a shift was set by d levels, this method put the edge of absorption over 1 eV too high."}}, "run_times": {"this_property": ["HSE06 single point with band energies (4 atoms, 6×6×6 k-mesh, bands at 1 k-point): 11 s on 16 vCPUs (AMD EPYC).", "r²SCAN single point with independent-particle optics, 2 runs (4 atoms, 8×8×8 k-mesh): 8 s (1 k-point for the optics, 22 empty bands) and 19 s (29 empty bands) on 4 vCPUs (AMD EPYC).", "Together these used 4.7 vCPU-minutes."]}}